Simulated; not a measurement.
{"fragment": "cyclo[C(CH2CH3)(SiI3)CHCHCHCH]", "formula": "SiC7H9I3", "face": "CsCl-type RuSi(110)", "about": "Part of a network of reactions for the thermal atomic layer deposition of RuSi on itself. The slab was cut from the crystal at rev-vdW-DF2's lattice (a = 2.931 Å), and is 6.3 Å thick, with its lowest 50% of atoms held and Ru and Si outermost. In rev-vdW-DF2 it had the lowest surface energy of 8 endings of 5 low-index faces that aren't polar, each in its smallest cell, at chemical potentials midway between those of the film's equilibria with its two neighbouring solids. In rev-vdW-DF2's tests of this slab with Cl, CO and an adatom, a finer k-mesh than the energies' moved an energy of adsorption by up to 0.03 eV (1.5%), a wider cell (where the site was the same) by 0.02 eV (1.1%), and more held layers by 0.04 eV (2.2%), where the percentages are of those energies' mean size. The film is taken to be this form of the crystal, though it may grow in another, or be amorphous.", "method": "Plane-wave PAW DFT. rev-vdW-DF2 made the structures and vibrations, from starts that learned potentials proposed, and r²SCAN+rVV10, optB88-vdW and RPBE are single points on those structures. optB88-vdW is close kin to rev-vdW-DF2, so their agreement shows little, and RPBE has no dispersion, so it binds large fragments too weakly. A star marks what is adsorbed. Each fragment is alone in its cell on a clean face, where a film that grows is crowded and rough. Energies are electronic, with no zero-point energy unless they say so. The slab is Ru56Si56, with its lowest 56 atoms held, in a cell of 1.70 nm² by 27.5 Å, with a dipole correction. Its k-mesh is 2×2 shifted for structures and 3×3 for energies, which are extrapolated from a Gaussian smearing of 0.2 eV. Each energy had a search for lower electronic states. rev-vdW-DF2's also tested for a magnet, and the other methods have spin only where it found one. Free molecules and solids were relaxed in rev-vdW-DF2 too, in cells and meshes of their own, and each method has one cutoff for them and the slab. Atoms count as bonded within 1.22 times the sum of their covalent radii plus 0.1 Å, and hollows of different stacking aren't told apart. Wavenumbers are with the slab held still, so by the reduced mass the stretch of a bond to one of its atoms is too low, by up to about half where that atom is much the lighter.", "search": "The learned potential PET-MAD relaxed 112 starts, which were made by bringing the free molecule down onto the face, so a form that lies behind a barrier isn't among them. It then tried 96 changes to the lowest. Another learned potential relaxed 144 more starts. DFT relaxed 4 of the proposed structures.", "known_errors": ["Against 9 binding energies of H, O and small molecules on Ru, Rh and Ir, derived from measurements, the mean absolute error was 0.33 eV (29% of the mean size) in rev-vdW-DF2, 0.49 (43%) in r²SCAN+rVV10, 0.33 (29%) in optB88-vdW and 0.29 (25%) in RPBE. In rev-vdW-DF2, all of them were too strong. RPBE's error is mostly that of NH₃ and two alkanes, which it binds too weakly or not at all. In rev-vdW-DF2, 7 differences between them of over 0.2 eV (0.61 on average) were 25% off, and 100% had the right sign. So rev-vdW-DF2 missed our pass mark (0.2 eV and 25%, with differences under 50% off and 85% right in sign). Trends between faces are barely tested. No measured case had a halogen, a precursor or a large ligand, or was on Mo or a compound.", "A random 75 early fragments were searched again, about three times as hard and from another seed. In rev-vdW-DF2 that found a state over 0.1 eV lower (3% of a mean formation energy) in 6 of them, by at most 0.8 eV. The larger ones among them had had about 50 to 65 starts on PET-MAD, where later ones have 112."], "adsorption_energy_eV": {"reaction": "cyclo[C(CH2CH3)(SiI3)CHCHCHCH](g) → cyclo[C(CH2CH3)(SiI3)CHCHCHCH]*", "rev-vdW-DF2": -1.42, "r²SCAN+rVV10": -1.53, "optB88-vdW": -1.47, "RPBE": 0.12, "range": "1.65 eV, 145% of their mean size (0.11 eV without RPBE)", "signs": "differ, but only by RPBE's"}, "formation_energy_eV": {"reaction": "7 CH4(g) + SiH4(g) + 3 HI(g) → cyclo[C(CH2CH3)(SiI3)CHCHCHCH]* + 13 H2(g)", "rev-vdW-DF2": 3.58, "r²SCAN+rVV10": 4.34, "optB88-vdW": 3.43, "RPBE": 6.69, "range": "3.26 eV, 72% of their mean size (0.91 eV without RPBE)", "signs": "agree"}, "desorption": {"about": "Whole, by detailed balance with an ideal gas, assuming that every collision sticks with no barrier, on 15 sites a nm². It may react sooner. The adsorbate's atoms vibrate harmonically on a rigid slab, with imaginary modes and those under 50 cm⁻¹ raised to that, which understates the entropy of what is loosely bound.", "°C": [200, 300, 400], "rev-vdW-DF2_zero_point_change_on_adsorbing_eV": 0.01, "free_energy_of_adsorption_at_10_Pa_eV": {"rev-vdW-DF2": [0.03, 0.32, 0.61], "r²SCAN+rVV10": [-0.08, 0.21, 0.5], "optB88-vdW": [-0.01, 0.28, 0.56]}, "log10_rate_constant_per_s": {"rev-vdW-DF2": [3.9, 6.4, 8.1], "r²SCAN+rVV10": [2.7, 5.4, 7.2], "optB88-vdW": [3.4, 6.0, 7.7], "range": [1.2, 1.0, 0.9]}, "unbound_at_this_structure_or_too_weakly_bound_for_a_rate_in": ["RPBE"]}, "in_rev-vdW-DF2": {"bonded": "I to 1 Ru (×2)", "bonds_to_the_slab_Å": {"I10–Ru(s)": [2.81], "I12–Ru(s)": [2.82]}, "own_bonds_Å": {"C1–C5": 1.53, "C5–C8": 1.54, "C8–Si9": 1.94, "Si9–I10": 2.55, "Si9–I11": 2.48, "Si9–I12": 2.53, "C8–C13": 1.49, "C13–C15": 1.36, "C15–C17": 1.45, "C8–C19": 1.49, "C17–C19": 1.36}, "bader_charge_e": 0.13, "bader_charges_e": {"C1": 0.04, "C5": 0.06, "C8": -0.59, "Si9": 1.6, "I10": -0.27, "I11": -0.43, "I12": -0.25, "C13": -0.08, "C15": -0.03, "C17": -0.03, "C19": -0.09}, "work_function_eV": {"clean": 5.13, "with_it": 4.31}, "d_band_centre_of_the_bonded_atoms_when_clean_eV": -1.32, "largest_move_of_a_slab_atom_Å": 0.1, "wavenumbers_cm-1": "18 20 23 32 44 48 57 66 76 83 95 100 105 107 140 167 181 209 310 327 355 377 431 565 584 720 727 774 795 806 847 912 923 946 998 1008 1046 1054 1071 1168 1170 1261 1295 1305 1361 1372 1429 1441 1442 1454 1535 2934 2950 2975 3021 3023 3068 3089 3114 3133", "poses_and_their_eV_above_it_on_the_structures_mesh": [["I to 1 Ru (×2)", 0.0], ["I to 1 Ru (×2)", 0.05], ["I to 1 Ru (×2)", 0.12], ["C to 1 Ru (×4)", 0.39]], "structure_Å": "C1 0.00 0.00 6.10; H2 0.49 0.75 6.74; H3 -0.48 0.52 5.26; H4 -0.78 -0.50 6.69; C5 1.01 -1.03 5.60; H6 0.50 -1.78 4.97; H7 1.45 -1.58 6.45; C8 2.14 -0.37 4.79; Si9 3.37 -1.70 4.12; I10 2.09 -3.37 2.67; I11 4.32 -3.03 5.98; I12 5.28 -0.82 2.71; C13 3.08 0.56 5.47; H14 3.55 0.34 6.43; C15 3.26 1.66 4.69; H16 3.93 2.50 4.90; C17 2.44 1.54 3.50; H18 2.39 2.28 2.70; C19 1.76 0.36 3.54; H20 1.05 -0.01 2.81; Ru(s) 2.45 -2.84 -0.07; Ru(s) 4.88 -1.14 -0.06"}, "run_times": ["a search for a fragment's poses with the learned potential PET-MAD (132 atoms): 1,311 s on 16 vCPUs (AMD EPYC).", "relaxations with a learned potential, and not DFT (132 atoms): 44 s on one shared H100.", "rev-vdW-DF2 relaxation of a slab, 5 runs (112 to 132 atoms): 51 to 1,045 s each on 16 vCPUs (AMD EPYC, Intel Xeon).", "rev-vdW-DF2 single point on a slab, with a search for lower electronic states, 3 runs (112 to 132 atoms): 35 to 1,267 s each on 16 vCPUs (AMD EPYC, Intel Xeon).", "r²SCAN+rVV10 single point on a slab, with a search for lower electronic states, 2 runs (112 to 132 atoms): 280 to 1,019 s each on 16 vCPUs (AMD EPYC, Intel Xeon).", "optB88-vdW single point on a slab, with a search for lower electronic states, 2 runs (112 to 132 atoms): 97 to 166 s each on 16 vCPUs (AMD EPYC).", "RPBE single point on a slab, with a search for lower electronic states, 2 runs (112 to 132 atoms): 56 to 88 s each on 16 vCPUs (AMD EPYC).", "rev-vdW-DF2 force constants of an adsorbate by finite differences in the DFT code, 4 runs (132 atoms): 791 to 997 s each on 16 vCPUs (AMD EPYC)."]}